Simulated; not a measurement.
{"formula": "MgZnS2", "space_group": "Pmc2_1", "property": "band gap", "method": {"name": "HSE06, without phonons or spin–orbit coupling, but for the values that name the coupling", "program": "dft", "known_error": "In our tests on 150 semiconductors to which it gave 1 to 4 eV, HSE06 missed the measured gap by 0.3 eV on average, and was up to about 1 eV too narrow in ionic ones."}, "structure": {"cell": {"a": 3.906, "b": 6.795, "c": 6.368}, "sites": [["Mg", "2a", 0, 0.1708, 0], ["Zn", "2b", 0.5, 0.336, 0.5], ["S", "2a", 0, 0.1737, 0.3853], ["S", "2b", 0.5, 0.3434, 0.8679]], "relaxed_in": "r²SCAN", "starting_structure": "a calculated one from the Alexandria database"}, "values": {"band_gap_eV": 3.89, "gap_type": "direct", "valence_top_at": "Γ", "conduction_bottom_at": "Γ", "least_direct_gap_eV": 3.89, "band_gap_with_spin_orbit_eV": 3.87}, "ground_state": {"method": "r²SCAN", "program": "dft", "energy_above_hull_meV_per_atom": 26, "band_gap_eV": 3.31, "magnetic_order": "none"}, "notes_on_the_results": {"notes": ["The gap with spin–orbit coupling is HSE06's, less the 0.02 eV that the coupling takes from the gap in r²SCAN on this structure."]}, "run_times": {"this_property": ["HSE06 single point with band energies (8 atoms, 45 k-points, bands at 3 k-points): 13 s on 16 vCPUs (AMD EPYC).", "r²SCAN+SOC single point with band energies (8 atoms, 54 k-points, with a search for the band edges over many further k-points): 18 s on 16 vCPUs (AMD EPYC).", "Together these used 8.3 vCPU-minutes.", "Of these, the runs added for a study of the band edges with spin–orbit coupling (methods run: r²SCAN+SOC) used 4.8 vCPU-minutes.", "A calculation may also rest on runs that weren't added for it."]}}